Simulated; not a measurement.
{"formula": "Si3N4", "space_group": "P31c", "property": "a dopant's or impurity's charge states, levels and formation energy", "of": {"defect": "As on Si's site", "site": ["Si", "6c", 0.082, 0.5124, 0]}, "series": ["Guests on Si's site in Si3N4 (P31c)", "As on Si's site in different crystals"], "results": {"r²SCAN": {"method": {"name": "r²SCAN supercell at one k-point, searched from several starting structures in PBEsol, corrected for its size, and set against HSE06's band edges, with the energies of the states that are stable or nearly so from a larger supercell of 168 atoms", "program": "VASP 6.6.1 for the supercells and the alignment of the band edges, and our DFT code for the host's permittivities, gap in HSE06 and competing phases, with our own scripts for the search, the relaxations and the size correction", "known_error": "As it's run here, 16 levels of single donors were 0.12 eV from measured ones on average, or 39% of their mean depth. It gave no value for 4 more, which may be the harder ones. The tests of the method as it's run here weren't blind: the calculation, and our rules for which values count, were refined after results on those cases had been seen, though nothing was fitted to them. With earlier builds and no larger supercell, a blind test missed our pass mark on 20 donors, whose depths were 0.15 eV from measured ones on average (75% of the mean depth). Formation energies were checked only for 8 interstitial 3d metals in Si, and were 0.43 eV (16%) from measured ones on average, and mostly too low.", "formation_energies": "They are VASP's, all lowered by 0.01 eV, which is our DFT code's difference from it on single points at a charge of +1, each with its own elements. That is because VASP's PAW files here are lighter. At a charge of −5 the shifted energy still lies about 0.16 eV above our DFT code's."}, "values": {"host_band_gap_in_HSE06_eV": 6.13, "stable_charges": [1, -1, -3], "further_charges_may_be_stable": true, "transition_levels": [{"charges": "+1/-1", "above_valence_band_eV": 3.42, "below_conduction_band_eV": 2.72}, {"charges": "-1/-3", "above_valence_band_eV": 5.22, "below_conduction_band_eV": 0.92}], "formation_energy_with_fermi_level_at_valence_band_top_eV": {"+1": 0.86, "0": 4.71, "-1": 7.69, "-2": 12.92, "-3": 18.13}, "formation_energy_with_fermi_level_in_mid_gap_eV": 3.93, "growth_for_these_energies": {"favours_the_defect": "most", "chemical_potentials_from_elements_at_0_K_eV": {"As": 0.0, "Si": -1.6}, "in_equilibrium_with": ["elemental As", "N₂ gas at 1000 K and 1 bar"]}, "capture_of_a_carrier": {"charge_before": 0, "captures": "electron", "zero_phonon_line_eV": 3.15, "relaxation_energy_eV": 2.04, "mean_phonon_energy_meV": null, "huang_rhys_factor": null, "classical_barrier_to_nonradiative_capture_eV": null, "emission_peak_if_radiative_eV": 1.11, "emission_width_at_300_K_eV": null}}, "bader_charges": {"method": "Bader's partition of r²SCAN's density in our DFT code, on VASP's structures and spins, in units of e. They are usually much smaller than formal charges.", "by_the_cell's_charge": {"+1": {"guest": 2.43, "atom_that_it_replaces": 3.21, "nearest_neighbours": [{"element": "N", "count": 4, "mean_charge": -2.04, "in_the_perfect_crystal": -2.41}]}, "−1": {"guest": 1.49, "atom_that_it_replaces": 3.21, "nearest_neighbours": [{"element": "N", "count": 3, "mean_charge": -2.12, "in_the_perfect_crystal": -2.41}]}, "−3": {"guest": 0.42, "atom_that_it_replaces": 3.21, "nearest_neighbours": [{"element": "N", "count": 2, "mean_charge": -2.16, "in_the_perfect_crystal": -2.41}]}, "−5": {"guest": -0.52, "atom_that_it_replaces": 3.21, "nearest_neighbours": [{"element": "N", "count": 1, "mean_charge": -2.15, "in_the_perfect_crystal": -2.41}]}}}, "second_code": {"method": "Our DFT code repeated the stable states in r²SCAN as single points on VASP's structures and spins, with its own PAW files and its own energies of the elements. It then searched each for a lower electronic state, with the spin free and the atoms held. The structures, the band edges, any change in a larger supercell and any hydrogen-like estimate are taken from the first calculation, so those aren't checked.", "levels_above_valence_band": {"(+1/−1)": {"VASP_eV": 3.42, "dft_eV": 3.4, "difference_as_percent_of_the_gap": -0.2}, "(−1/−3)": {"VASP_eV": 5.22, "dft_eV": 5.19, "difference_as_percent_of_the_gap": -0.4}}, "formation_energy_from_the_elements_in_mid_gap": {"VASP_eV": 5.54, "dft_eV": 5.53, "difference_as_percent": -0.2}, "search_by_charge": {"+1": "It found no state more than 0.05 eV lower.", "−1": "It found no state more than 0.05 eV lower.", "−3": "It found no state more than 0.05 eV lower.", "−5": "It found no state more than 0.05 eV lower."}}, "g0w0": {"method": "Our DFT code ran G₀W₀ from r²SCAN, without spin–orbit coupling, on the host's own cell, with a k-mesh of 3×2×2, and on the defect's closed shells, with the supercell's 84 sites and one k-point. A closed shell's quasiparticle gives the level with the atoms held, and our own code corrects that for the cell's size, taking its charge as a point. VASP's energy of the relaxation that follows is added where an electron leaves, and subtracted where one arrives. A level that takes several electrons at once is the mean of its steps. These levels weren't converged in the cell's size or checked against measurements, and a d or f level can depend strongly on the functional from which G₀W₀ starts.", "host's_gap_eV": 6.94, "levels": {"(+1/−1)": {"r²SCAN's_level_as_percent_of_HSE06's_gap": 56, "G₀W₀'s_level_above_its_valence_band_eV": 3.72, "as_percent_of_its_gap": 54, "steps": [{"from_charge": 1, "to_charge": 0, "G₀W₀'s_level_with_the_atoms_held_eV": 5.57, "r²SCAN's_relaxation_energy_eV": 1.27, "change_in_a_larger_supercell_eV": -0.01}, {"from_charge": -1, "to_charge": 0, "G₀W₀'s_level_with_the_atoms_held_eV": 1.6, "r²SCAN's_relaxation_energy_eV": 1.55, "change_in_a_larger_supercell_eV": -0.01}]}, "(−1/−3)": {"r²SCAN's_level_as_percent_of_HSE06's_gap": 85, "G₀W₀'s_level_above_its_valence_band_eV": 5.58, "as_percent_of_its_gap": 80, "steps": [{"from_charge": -1, "to_charge": -2, "G₀W₀'s_level_with_the_atoms_held_eV": 7.15, "r²SCAN's_relaxation_energy_eV": 1.39, "change_in_a_larger_supercell_eV": -0.07}, {"from_charge": -3, "to_charge": -2, "G₀W₀'s_level_with_the_atoms_held_eV": 4.26, "r²SCAN's_relaxation_energy_eV": 1.27, "change_in_a_larger_supercell_eV": -0.06}]}}}}, "HSE06": {"method": {"name": "HSE06 supercell at one k-point, with the atoms relaxed from where r²SCAN left them after a search in PBEsol, and corrected for its size, with r²SCAN's changes of energy in a larger supercell of 168 atoms", "program": "Our DFT code, after the semilocal runs in VASP 6.6.1, with our own scripts for the search, the relaxations and the size correction", "known_error": "As it's run here, 19 levels of single donors were 0.10 eV from measured ones on average, or 32% of their mean depth. It gave no value for 1 more, which may be the harder ones. The tests of the method as it's run here weren't blind: the calculation, and our rules for which values count, were refined after results on those cases had been seen, though nothing was fitted to them. With an earlier build of VASP, no larger supercell and the atoms held, a blind test missed our pass mark on 20 donors, whose depths were 0.13 eV from measured ones on average (59% of the mean depth)."}, "values": {"host_band_gap_eV": 6.13, "stable_charges": null, "transition_levels": [{"charges": "+1/-1", "above_valence_band_eV": 3.44, "below_conduction_band_eV": 2.69}, {"charges": "-1/-3", "above_valence_band_eV": 5.14, "below_conduction_band_eV": 0.99}, {"charges": "-3/-5", "above_valence_band_eV": null, "below_conduction_band_eV": null}]}}, "DD-RSH-CAM": {"method": {"name": "DD-RSH-CAM supercell at one k-point, with the atoms relaxed from where r²SCAN left them after a search in PBEsol, and corrected for its size, with r²SCAN's changes of energy in a larger supercell of 168 atoms", "program": "Our DFT code, after the semilocal runs in VASP 6.6.1, with our own scripts for the search, the relaxations and the size correction", "known_error": "As it's run here, 20 levels of single donors were 0.15 eV from measured ones on average, or 50% of their mean depth, and mostly too deep. The tests of the method as it's run here weren't blind: the calculation, and our rules for which values count, were refined after results on those cases had been seen, though nothing was fitted to them. With an earlier build of VASP, no larger supercell and the atoms held, a blind test missed our pass mark on 17 donors, whose depths were 0.19 eV from measured ones on average (79% of the mean depth)."}, "values": {"host_band_gap_eV": 7.26, "stable_charges": null, "transition_levels": [{"charges": "+1/-1", "above_valence_band_eV": 4.25, "below_conduction_band_eV": 3.01}, {"charges": "-1/-3", "above_valence_band_eV": 5.86, "below_conduction_band_eV": 1.4}, {"charges": "-3/-5", "above_valence_band_eV": null, "below_conduction_band_eV": null}]}}}, "agreement": "This defect has no settled list of stable charges in HSE06 or DD-RSH-CAM, so the functionals aren't compared on those, or on whether it has donor or acceptor levels. Of the levels that can be compared, (−1/−3) differs most: r²SCAN, HSE06 and DD-RSH-CAM put it 85%, 84% and 81% of the way up their gaps, and differ by 4% of the gap. Levels that aren't settled in HSE06 and DD-RSH-CAM are left out of this comparison, and may differ more. These results aren't independent: the hybrids start from r²SCAN's structures and spins, or from each other's, and try no other charge, and r²SCAN takes HSE06's band edges.", "formation_energy_from_the_elements_in_mid_gap": {"about": "The guest comes from its element at 0 K, and any atom that it replaces returns to its own, so no compound limits their chemical potentials. The Fermi level is in the middle of HSE06's gap, and each method has its own lowest charge there. The elements have r²SCAN's structures and magnetic orders in each method, but for weak moments and moves worth under 0.05 eV, and any change that r²SCAN found in a larger supercell is added in each. Unless it's noted otherwise, the r²SCAN and rev-vdW-DF2 values are VASP's, shifted by our DFT code's difference from it on single points in r²SCAN. The HSE06 value comes from the same code and supercells as its levels, with no dispersion forces. The rev-vdW-DF2 value comes from single points in VASP on r²SCAN's structures and spins, at each charge within 0.5 eV of the lowest in r²SCAN. HSE06's and rev-vdW-DF2's formation energies haven't been checked against measurements.", "r²SCAN": {"program": "VASP, shifted towards our DFT code", "charge": 1, "energy_eV": 5.53}, "HSE06": {"no_value": "It isn't settled in this method."}, "rev-vdW-DF2": {"program": "VASP, shifted towards our DFT code", "charge": 1, "energy_eV": 5.55}, "agreement": {"on_the_sign": "they agree", "spread_eV": 0.02, "spread_as_percent_of_the_mean_size": 0}}, "explaining_quantities": {"about": "These are for the first supercell, and the charges that came out stable, except those whose energy is only an estimate. Each functional relaxes from the last one's structure, and stops once it's predicted to gain under 8 meV more (16 in r²SCAN, after its first step), so distances may be a few hundredths of an Å off its own minimum, or still the last one's. One k-point can split bonds that should be equal, by as much as 6% for a soft centre in a narrow gap, and so a splitting of that size doesn't show a real distortion. A guest's move off its site may be false too. Orbitals are Kohn–Sham ones at the supercell's one k-point, which misses the band edges, and count from that functional's own valence-band top with no correction for the cell's charge, so they aren't transition levels. The nearest atoms needn't all be bonded.", "host_band_edges_on_r²SCAN's_structure_with_the_mean_potentials_aligned": {"r²SCAN": {"valence_band_top_eV": 0.0, "conduction_band_bottom_eV": 5.33}, "HSE06": {"valence_band_top_eV": -0.71, "conduction_band_bottom_eV": 5.42}}, "host_static_permittivity_in_r²SCAN_principal_values": [7.6, 7.8, 7.8], "r²SCAN": {"moments_and_shares": "within VASP's atomic spheres", "nearest_atoms_of_the_replaced_atom_Å": {"N": [1.73, 1.74, 1.74, 1.75]}, "by_charge": {"+1": {"no_atom_moved_in_this_functional": true, "nearest_atoms_Å": {"N": [1.79, 1.79, 1.79, 1.8]}, "guest_off_its_site_Å": 0.02, "largest_move_of_a_host_atom_Å": 0.06, "the_cell's_moment_μB": 0, "highest_filled_orbital": {"eV": -0.17, "percent_on_the_guest": 0}, "lowest_empty_orbital": {"eV": 4.13, "percent_on_the_guest": 34}}, "-1": {"nearest_atoms_Å": {"N": [1.89, 1.9, 1.92, 2.75]}, "guest_off_its_site_Å": 1.46, "largest_move_of_a_host_atom_Å": 0.2, "the_cell's_moment_μB": 0, "highest_filled_orbital": {"eV": 1.16, "percent_on_the_guest": 1}, "lowest_empty_orbital": {"eV": 5.03, "percent_on_the_guest": 43}}, "-3": {"nearest_atoms_Å": {"N": [1.91, 1.93], "Si": [2.38, 2.58]}, "guest_off_its_site_Å": 1.71, "largest_move_of_a_host_atom_Å": 0.25, "the_cell's_moment_μB": 0, "highest_filled_orbital": {"eV": 2.77, "percent_on_the_guest": 46}, "lowest_empty_orbital": {"eV": 5.32, "percent_on_the_guest": 40}}, "-5": {"is_settled": false, "nearest_atoms_Å": {"N": [1.9], "Si": [2.52, 2.55, 2.64]}, "guest_off_its_site_Å": 2.79, "largest_move_of_a_host_atom_Å": 0.33, "the_cell's_moment_μB": 0, "highest_filled_orbital": {"eV": 2.59, "percent_on_the_guest": 40}, "lowest_empty_orbital": {"eV": 5.58, "percent_on_the_guest": 21}}}}, "HSE06": {"moments_and_shares": "Hirshfeld's and Voronoi's, in our DFT code", "nearest_atoms_of_the_replaced_atom_Å": {"N": [1.73, 1.74, 1.74, 1.75]}, "by_charge": {"+1": {"is_settled": false, "nearest_atoms_Å": {"N": [1.77, 1.77, 1.78, 1.78]}, "guest_off_its_site_Å": 0.01, "largest_move_of_a_host_atom_Å": 0.05, "the_cell's_moment_μB": 0, "highest_filled_orbital": {"eV": -0.17, "percent_on_the_guest": 0}, "lowest_empty_orbital": {"eV": 5.4, "percent_on_the_guest": 23}}, "-1": {"is_settled": false, "nearest_atoms_Å": {"N": [1.88, 1.9, 1.91], "Si": [2.74]}, "guest_off_its_site_Å": 1.48, "largest_move_of_a_host_atom_Å": 0.2, "the_cell's_moment_μB": 0, "highest_filled_orbital": {"eV": 1.13, "percent_on_the_guest": 1}, "lowest_empty_orbital": {"eV": 5.94, "percent_on_the_guest": 29}}, "-3": {"is_settled": false, "nearest_atoms_Å": {"N": [1.91, 1.92], "Si": [2.39, 2.61]}, "guest_off_its_site_Å": 1.73, "largest_move_of_a_host_atom_Å": 0.25, "the_cell's_moment_μB": 0, "highest_filled_orbital": {"eV": 3.02, "percent_on_the_guest": 39}, "lowest_empty_orbital": {"eV": 6.22, "percent_on_the_guest": 22}}, "-5": {"is_settled": false, "nearest_atoms_Å": {"N": [1.89], "Si": [2.54, 2.55, 2.63]}, "guest_off_its_site_Å": 2.79, "largest_move_of_a_host_atom_Å": 0.33, "the_cell's_moment_μB": 0, "highest_filled_orbital": {"eV": 2.84, "percent_on_the_guest": 36}, "lowest_empty_orbital": {"eV": 6.42, "percent_on_the_guest": 7}}}}, "DD-RSH-CAM": {"moments_and_shares": "Hirshfeld's and Voronoi's, in our DFT code", "nearest_atoms_of_the_replaced_atom_Å": {"N": [1.73, 1.74, 1.74, 1.75]}, "by_charge": {"+1": {"is_settled": false, "nearest_atoms_Å": {"N": [1.76, 1.77, 1.77, 1.78]}, "guest_off_its_site_Å": 0.01, "largest_move_of_a_host_atom_Å": 0.05, "the_cell's_moment_μB": 0, "highest_filled_orbital": {"eV": -0.17, "percent_on_the_guest": 0}, "lowest_empty_orbital": {"eV": 6.7, "percent_on_the_guest": 21}}, "-1": {"is_settled": false, "nearest_atoms_Å": {"N": [1.87, 1.89, 1.9], "Si": [2.73]}, "guest_off_its_site_Å": 1.45, "largest_move_of_a_host_atom_Å": 0.2, "the_cell's_moment_μB": 0, "highest_filled_orbital": {"eV": 1.16, "percent_on_the_guest": 3}, "lowest_empty_orbital": {"eV": 7.11, "percent_on_the_guest": 27}}, "-3": {"is_settled": false, "nearest_atoms_Å": {"N": [1.9, 1.91], "Si": [2.38, 2.6]}, "guest_off_its_site_Å": 1.71, "largest_move_of_a_host_atom_Å": 0.25, "the_cell's_moment_μB": 0, "highest_filled_orbital": {"eV": 3.21, "percent_on_the_guest": 40}, "lowest_empty_orbital": {"eV": 7.35, "percent_on_the_guest": 22}}, "-5": {"is_settled": false, "nearest_atoms_Å": {"N": [1.88], "Si": [2.53, 2.57, 2.65]}, "guest_off_its_site_Å": 2.77, "largest_move_of_a_host_atom_Å": 0.33, "the_cell's_moment_μB": 0, "highest_filled_orbital": {"eV": 3.07, "percent_on_the_guest": 37}, "lowest_empty_orbital": {"eV": 7.56, "percent_on_the_guest": 6}}}}}, "structure": {"host": {"relaxed_in": "r²SCAN", "relaxed_by": "our DFT code", "cell": {"a": 7.753, "c": 5.62}, "sites": [["Si", "6c", 0.082, 0.5124, 0], ["Si", "6c", 0.0863, 0.8328, 0.2922], ["N", "2a", 0, 0, 0.2929], ["N", "2b", "1/3", "2/3", 0.9444], ["N", "6c", 0.0034, 0.6852, 0.0387], ["N", "6c", 0.0456, 0.3902, 0.2727]], "starting_structure": "a calculated one from the Materials Project"}, "defect_in_r²SCAN": {"supercell_vectors_Å": [[3.876, -6.714, 5.62], [-7.753, 0.0, 5.62], [-3.876, -6.714, -5.62]], "the_16_nearest_atoms_from_the_guest_by_charge_Å": {"+1": [["N", 1.38, 1.08, -0.33], ["N", -0.36, -1.16, -1.31], ["N", -1.32, 1.19, 0.23], ["N", 0.19, -0.83, 1.59], ["N", 2.51, -1.28, 0.21], ["Si", 1.69, -1.76, 1.66], ["Si", 2.95, 0.39, 0.02], ["Si", -2.25, 1.59, -1.19], ["Si", 1.12, 2.79, 0.01], ["Si", -1.22, 2.18, 1.68], ["Si", -0.99, -0.54, -2.85], ["Si", -0.99, -0.54, 2.86], ["N", -1.31, 1.14, -2.58], ["Si", -0.29, -2.91, -1.16], ["N", 0.32, 2.97, 1.54], ["N", -1.32, 1.15, 3.04]], "-1": [["N", 0.92, -0.5, -1.57], ["N", -0.14, 1.9, 0.01], ["N", 1.3, -0.19, 1.4], ["N", 0.16, -2.74, -0.02], ["Si", 0.29, 0.19, 2.73], ["N", -1.28, -0.46, 2.39], ["Si", 0.98, -2.22, -1.47], ["Si", -0.97, 2.34, -1.41], ["Si", 0.31, 0.19, -3.03], ["Si", 0.06, 2.86, 1.41], ["N", -2.44, 1.39, -1.51], ["Si", 2.85, -0.97, 1.38], ["N", 2.65, 1.86, -0.71], ["N", -0.09, 1.87, -2.83], ["N", -0.05, 1.88, 2.84], ["Si", -1.5, -3.25, -0.22]], "-3": [["N", 0.2, 1.84, 0.47], ["N", 1.39, -0.68, -1.16], ["Si", -0.61, 2.07, -0.99], ["Si", 0.63, 0.09, -2.5], ["N", 1.79, -0.3, 1.92], ["Si", 1.36, -2.35, -1.02], ["N", -2.27, 1.39, -1.17], ["N", 0.51, -2.93, 0.38], ["N", -0.93, -0.6, 2.81], ["N", 0.28, 1.78, -2.45], ["N", -0.94, -0.6, -2.93], ["Si", 0.69, 0.04, 3.07], ["Si", 0.42, 2.73, 1.87], ["N", -1.96, -2.54, -1.08], ["Si", -3.27, 1.01, 0.18], ["N", 3.02, 1.72, -0.3]], "-5, not settled": [["N", 0.18, 0.14, 1.89], ["Si", -2.02, -1.45, -0.41], ["Si", -0.16, 2.5, -0.48], ["Si", 2.35, -1.08, -0.49], ["Si", 1.61, -0.66, 2.28], ["Si", -0.21, 1.72, 2.31], ["N", -2.86, 0.16, -0.42], ["N", 1.35, -2.56, -0.41], ["N", -1.12, -1.92, -1.92], ["N", 1.62, 2.43, -0.38], ["N", -1.58, -2.31, 0.91], ["N", -1.09, 2.0, -1.91], ["N", 2.33, 0.0, -1.9], ["N", -0.99, 2.65, 1.06], ["N", 2.83, -0.39, 1.06], ["Si", 0.34, -2.82, -1.76]]}}}, "notes": {"on all the methods": ["Charges from +1 to −5 were calculated, in a supercell of 84 atoms whose images lie 9.6 Å apart. There, at one mean-value k-point, away from Γ, VASP relaxed 168 defect structures with PBEsol, and then, with r²SCAN, the best at each charge that the defect held. A relaxation stops, often at its first step in the second functional, once it is predicted to gain under 4 meV more in the first or 8 meV in the second (16 after its first step), and that gain is counted. One that runs out of steps may have up to 50 meV left. The size correction (after Kumagai and Oba) uses a static permittivity of 7.6 to 7.8 by axis. Of the structures in PBEsol, 68 began from random distortions on the reported site, at charges of +1, 0, −1, −2, −3, −4 and −5. Where PBEsol left other forms near the best there, the lowest few were relaxed in r²SCAN too. Last, 13 in PBEsol began from the best structure of a nearby charge. That stage found no clearly lower state that is counted. Since the first supercell's size can decide between close structures, one more of them, at a charge of −4, was relaxed in r²SCAN in a larger one too. So were two that came of relaxing a winner's structure at a nearby charge in the first supercell, at charges of −3 and −5. For the charge −4 such a structure lies 0.45 eV (7% of HSE06's gap) below the earlier choice there, and 0.08 eV below it in the first supercell. It takes that one's place in both cells. For the charge −5 such a structure lies 0.60 eV (10% of HSE06's gap) below the earlier choice there, and 0.30 eV below it in the first supercell. It began from a structure that had won at −4, and takes the earlier one's place in both cells. A structure that was replaced didn't go on to the hybrids, in which it could be the lower. Each of two sites of Si had its own search through the charges. The numbers here are for the site Si1, on which the defect costs least in r²SCAN, to within 0.05 eV, at a charge of −1.", "The levels on the other site are only for information, and are from r²SCAN's energies in the first supercell, counted from HSE06's valence-band top. On Si2 it costs 0.21 eV more in mid-gap, and has (+1/−1) at 3.77 eV; (−1/−3) at 5.15 eV; (−3/−4) at 5.64 eV; (−4/−5) at 5.70 eV.", "At a charge of −5 it has moved so far that it is really an interstitial beside a vacancy.", "Only the nearest neighbours are listed, so longer bonds may be left out.", "An element's sites are numbered in the order in which the structure lists them.", "Every value leaves out spin–orbit coupling, which in r²SCAN hardly changes the host's gap.", "The host was relaxed with its symmetry kept. On a coarser k-mesh that both codes took, VASP's gap with the supercell's PAW files differs from our DFT code's in HSE06 by +0.006 eV (+0.1%), and in DD-RSH-CAM by +0.043 eV (+0.6%). The conduction-band bottom is set by our DFT code's gap, so depths below it from VASP's cells would change by as much against VASP's own.", "DD-RSH-CAM's share of exact exchange comes from the electronic permittivity in r²SCAN, and wasn't made self-consistent. Fitted to the screening in the random-phase approximation on r²SCAN's bands, its inverse range is 1.46 Å⁻¹.", "The search can still miss a lower structure. In 91 settled defects of a random sample, twelve further random starting structures at each charge that they held lowered the least energy at some Fermi level by over 0.1 eV in 11, in r²SCAN's first supercell. The median of those falls was 0.4 eV (17% of the gap), and the largest 1.9 eV. Counting unstable charges too, 27 of 424 states fell by over 0.1 eV. This record's values include no such further random structures.", "To scale any error here, 0.1 eV is 1.6% of this crystal's gap in HSE06. The tests and other runs of ours that the methods' notes cite mostly used earlier builds of the programs."], "on r²SCAN": ["Aligned by the mean electrostatic potential, HSE06's valence-band top lies 0.71 eV below r²SCAN's, and its conduction-band bottom 0.09 eV above r²SCAN's, whose gap is 5.33 eV with the supercell's settings. Unless it is said below, a deep level stays put while those edges move, so its depth changes by that edge's shift.", "With r²SCAN, VASP also relaxed the states that are stable or nearly so in a larger supercell, of 168 atoms whose images lie 13.4 Å apart, and corrected them likewise. That changed their energies by −0.01 eV at +1, −0.02 eV at 0, −0.03 eV at −1, −0.09 eV at −2, −0.15 eV at −3, −0.36 eV at −4 and −0.35 eV at −5. The results include those changes, while the structures and the relaxation that follows a capture are the first cell's. Any other charge takes the change of the nearest one that was repeated, or of that one's earlier structure where the larger cell chose another. Counting from the valence-band top, and with the structures that the larger cell chose, the first cell alone gave (+1/−1) at 3.42 eV; (−1/−3) at 5.28 eV; (−3/−5) at 5.79 eV. Not all of that is settled.", "The level (+1/−1) takes more than one electron at once (negative U), and there the charge 0 lies 0.43 eV higher. The level (−1/−3) takes more than one electron at once, but there the charge −2 lies 0.01 eV higher, so near that a negative U isn't shown.", "At a charge of +1, it has 4 N at 1.79 Å, where Si had 4 N at 1.74 Å. At a charge of −1, it has 3 N at 1.89 to 1.92 Å, where Si had 4 N at 1.74 Å (of which 1 N is now 3.32 Å away), and lies 1.5 Å off the site. At a charge of −3, it has 2 N at 1.92 Å, where Si had 4 N at 1.74 Å (of which 2 N are now 2.65 to 3.49 Å away), and lies 1.7 Å off the site. At a charge of −5, it has 1 N at 1.90 Å, where Si had 4 N at 1.74 Å (of which 3 N are now 2.94 to 4.56 Å away), and lies 2.8 Å off the site.", "At a charge of 0 the defect can capture an electron from the conduction-band bottom, which frees 3.15 eV. The atoms then move, by 12.8 amu^½ Å in mass-weighted distance, and give 2.04 eV to phonons, so the emission peaks at 1.11 eV. Of that relaxation, 0.19 eV is the correction for the cell's size, mostly for the ions' polarisation beyond it. The motion and its forces are only those within the cell. Any error in HSE06's gap passes into these energies. So this capture's relaxation probably includes a step from one well to another, which one pair of parabolas doesn't describe, and no phonon energy, Huang–Rhys factor, barrier or width is given. This capture is at the level (0/−1), 2.98 eV above the valence-band top and 3.15 eV below the conduction-band bottom. That isn't among the levels above, since the state at a charge of 0 misses being stable by 0.43 eV where it comes nearest. In that state, with one unpaired electron and 86% of the atoms' spin on one As and three N, it has 4 N at 1.87 to 1.95 Å, where Si had 4 N at 1.74 Å. The electron is taken from its band's edge, though by this method it first traps itself in this crystal, by 0.35 eV, which would lower the zero-phonon line by as much. In our tests of an earlier version of this method in GaN, emission peaks were 0.15 to 0.9 eV too low, or 4 to 26% of its gap.", "At a charge of −5 the correction for the cell's size is 5.8 eV. It takes the charge as a point, and hasn't been tested here at so high a charge, so what rests on that state is less sure than usual.", "At a charge of −5, but for the move of the conduction-band bottom to HSE06's, electrons are bound hardly more deeply than in the perfect crystal, if at all, and may lie on the host. So that charge isn't counted. Whether a charge more negative than −3 is stable isn't known, since that turns on an energy that this method can't give.", "These numbers aren't settled, and are only for information. With the Fermi level at the valence-band top, the formation energy came out at 23.96 eV at a charge of −4 and 29.50 eV at −5. Counted from the valence-band top, the runs put the level (−3/−5) at 5.68 eV.", "N₂ is taken as no richer than at 1000 K and 1 bar, and all else is at 0 K. With the Fermi level less than 0.09 eV below the conduction-band bottom its energy is below zero, so it would form until it had pushed the Fermi level back.", "The size correction reaches 2.4 eV in the first supercell, so the energy at a charge of −3 is less sure. HSE06 often makes so wide a gap too narrow, by a few tenths of an eV or, in the widest, by over 2 eV, so levels may lie further from one edge or both than is given, and one just inside the true gap may be missed. The edges' error also passes into the formation energies of charged states, and of those with a shallow or localised carrier.", "The chemical potentials rest on energies at 0 K in r²SCAN, by our DFT code, of the elements, the host and any competing phases, each relaxed within its symmetry and searched for lower magnetic states in small cells. Those phases were picked from lists of known and predicted crystals by earlier calculations and learned potentials' estimates, so one may have been missed. Unmeasured cells that seem to be only the host with a little of the guest weren't counted."], "on HSE06": ["Our DFT code then relaxed the perfect cell and seven of the defect's structures in HSE06, on the same lattice. The perfect cell's atoms moved by up to 0.01 Å, which gained 0.01 eV, and the defect's structures were given the same moves beforehand. The valence-band top and the gap of 6.13 eV are HSE06's by our DFT code for the crystal's own cell, whose atoms were relaxed likewise, but on a k-mesh and with its symmetry kept. That hardly changed the gap.", "The study in r²SCAN has these doubts. At a charge of −5, but for the move of the conduction-band bottom to HSE06's, electrons are bound hardly more deeply than in the perfect crystal, if at all, and may lie on the host. So that charge isn't counted. Whether a charge more negative than −3 is stable isn't known, since that turns on an energy that this method can't give. The hybrid started only from its structures, so a level beside a charge of −5 isn't settled here either.", "At each structure's end our DFT code searched for a lower electronic state, with the net spin free. The atoms were held in that search, so it can miss a state that is lower only once they have moved. For the states that count it found none more than 0.03 eV lower.", "With r²SCAN, VASP also relaxed the states that are stable or nearly so in a larger supercell, of 168 atoms whose images lie 13.4 Å apart, and corrected them likewise. That changed their energies by −0.01 eV at +1, −0.02 eV at 0, −0.03 eV at −1, −0.09 eV at −2, −0.15 eV at −3, −0.36 eV at −4 and −0.35 eV at −5. HSE06 wasn't run in that cell, and its energies at those charges are given the same changes. Any other charge takes the change of the nearest one that was repeated, or of that one's earlier structure where the larger cell chose another.", "As the Fermi level rises through the gap, the defect's charge seems to go from +1 to −1, then −3, then −5. (+1/−1) lies 3.44 eV above the valence-band top and 2.69 eV below the conduction-band bottom. It takes more than one electron at once (negative U), and there the charge 0 lies 0.51 eV higher. (−1/−3) lies 5.14 eV above the valence-band top and 0.99 eV below the conduction-band bottom. It takes more than one electron at once, but there the charge −2 lies 0.07 eV higher, so near that a negative U isn't shown. (−3/−5) isn't settled, and came out 5.59 eV above the valence-band top and 0.54 eV below the conduction-band bottom. It takes more than one electron at once (negative U), and there the charge −4 lies 0.19 eV higher.", "Counting from the valence-band top, the study from r²SCAN's energies, in the same gap, has (+1/−1) at 3.42 eV; (−1/−3) at 5.22 eV; (−3/−5) at 5.69 eV. Not all of that study's levels are settled.", "At a charge of +1, it has 4 N at 1.77 Å, where Si had 4 N at 1.74 Å. At a charge of −1, it has 3 N at 1.88 to 1.91 Å, where Si had 4 N at 1.74 Å (of which 1 N is now 3.32 Å away), and lies 1.5 Å off the site. At a charge of −3, it has 2 N at 1.92 Å, where Si had 4 N at 1.74 Å (of which 2 N are now 2.65 to 3.51 Å away), and lies 1.7 Å off the site. At a charge of −5, it has 1 N at 1.89 Å, where Si had 4 N at 1.74 Å (of which 3 N are now 2.96 to 4.57 Å away), and lies 2.8 Å off the site.", "The defect's own relaxation in HSE06 gained 0.01 eV at +1, 0.01 eV at 0, 0.01 eV at −1, 0.01 eV at −2, 0.01 eV at −3, 0.01 eV at −4 and 0.01 eV at −5.", "The following capture's numbers are only for information, and aren't settled, since one of its two states isn't counted as stable. At a charge of −3 the defect can capture a hole from the valence-band top, which frees 5.07 eV. The atoms then move, by 2.4 amu^½ Å in mass-weighted distance, and give 1.27 eV to phonons, so the emission peaks at 3.81 eV. Of that relaxation, 0.23 eV is the correction for the cell's size, mostly for the ions' polarisation beyond it. The motion and its forces are only those within the cell. By the forces that set off that motion, the phonons' mean energy is 73 meV, and so the Huang–Rhys factor is 17. That makes the band 0.72 eV wide at half its height in the cold, and 0.76 eV at 300 K. The two states' parabolas cross 2.9 eV up, which is the classical barrier to capture without light. Any error in HSE06's gap passes into these energies. This capture is at the level (−2/−3), 5.07 eV above the valence-band top and 1.06 eV below the conduction-band bottom. That isn't among the levels above, since the state at a charge of −2 misses being stable by 0.07 eV where it comes nearest. In that state, with one unpaired electron and 46% of the atoms' spin on one As, it has 2 N at 1.90 Å, where Si had 4 N at 1.74 Å (of which 2 N are now 2.37 to 3.48 Å away), and lies 1.7 Å off the site.", "At a charge of −5 the correction for the cell's size is 5.9 eV. It takes the charge as a point, and hasn't been tested here at so high a charge, so what rests on that state is less sure than usual.", "HSE06 often makes so wide a gap too narrow, by a few tenths of an eV or, in the widest, by over 2 eV, so levels may lie further from one edge or both than is given, and one just inside the true gap may be missed."], "on DD-RSH-CAM": ["Our DFT code then relaxed the perfect cell and seven of the defect's structures in DD-RSH-CAM, on the same lattice. The perfect cell's atoms moved by up to 0.02 Å, which gained 0.04 eV, and the defect's structures were given the same moves beforehand. The valence-band top and the gap of 7.26 eV are DD-RSH-CAM's by our DFT code for the crystal's own cell, whose atoms were relaxed likewise, but on a k-mesh and with its symmetry kept. That widened the gap by 0.02 eV. DD-RSH-CAM's share of exact exchange falls from 100% at short range to 25% at long range, which is the inverse of the crystal's electronic permittivity, and is half way between at 0.3 Å.", "The study in r²SCAN has these doubts. At a charge of −5, but for the move of the conduction-band bottom to HSE06's, electrons are bound hardly more deeply than in the perfect crystal, if at all, and may lie on the host. So that charge isn't counted. Whether a charge more negative than −3 is stable isn't known, since that turns on an energy that this method can't give. The hybrid started only from its structures, so a level beside a charge of −5 isn't settled here either.", "At each structure's end our DFT code searched for a lower electronic state, with the net spin free. The atoms were held in that search, so it can miss a state that is lower only once they have moved. For the states that count it found none more than 0.03 eV lower.", "With r²SCAN, VASP also relaxed the states that are stable or nearly so in a larger supercell, of 168 atoms whose images lie 13.4 Å apart, and corrected them likewise. That changed their energies by −0.01 eV at +1, −0.02 eV at 0, −0.03 eV at −1, −0.09 eV at −2, −0.15 eV at −3, −0.36 eV at −4 and −0.35 eV at −5. DD-RSH-CAM wasn't run in that cell, and its energies at those charges are given the same changes. Any other charge takes the change of the nearest one that was repeated, or of that one's earlier structure where the larger cell chose another.", "As the Fermi level rises through the gap, the defect's charge seems to go from +1 to −1, then −3, then −5. (+1/−1) lies 4.25 eV above the valence-band top and 3.01 eV below the conduction-band bottom. It takes more than one electron at once (negative U), and there the charge 0 lies 0.50 eV higher. (−1/−3) lies 5.86 eV above the valence-band top and 1.40 eV below the conduction-band bottom. It takes more than one electron at once, but there the charge −2 lies 0.09 eV higher, so near that a negative U isn't shown. (−3/−5) isn't settled, and came out 6.31 eV above the valence-band top and 0.95 eV below the conduction-band bottom. It takes more than one electron at once (negative U), and there the charge −4 lies 0.17 eV higher.", "Counting from the valence-band top, the study from r²SCAN's energies, in HSE06's gap of 6.1 eV, has (+1/−1) at 3.42 eV; (−1/−3) at 5.22 eV; (−3/−5) at 5.69 eV. That puts (+1/−1) 2.72 eV, (−1/−3) 0.91 eV and (−3/−5) 0.45 eV below HSE06's conduction-band bottom. Not all of that study's levels are settled.", "At a charge of +1, it has 4 N at 1.77 Å, where Si had 4 N at 1.74 Å. At a charge of −1, it has 3 N at 1.87 to 1.90 Å, where Si had 4 N at 1.74 Å (of which 1 N is now 3.30 Å away), and lies 1.4 Å off the site. At a charge of −3, it has 2 N at 1.91 Å, where Si had 4 N at 1.74 Å (of which 2 N are now 2.67 to 3.50 Å away), and lies 1.7 Å off the site. At a charge of −5, it has 1 N at 1.88 Å, where Si had 4 N at 1.74 Å (of which 3 N are now 2.95 to 4.57 Å away), and lies 2.8 Å off the site.", "The defect's own relaxation in DD-RSH-CAM gained 0.02 eV at +1, 0.03 eV at 0, 0.02 eV at −1, 0.03 eV at −2, 0.03 eV at −3, 0.04 eV at −4 and 0.03 eV at −5.", "The following capture's numbers are only for information, and aren't settled, since one of its two states isn't counted as stable. At a charge of −3 the defect can capture a hole from the valence-band top, which frees 5.77 eV. The atoms then move, by 2.4 amu^½ Å in mass-weighted distance, and give 1.33 eV to phonons, so the emission peaks at 4.44 eV. Of that relaxation, 0.22 eV is the correction for the cell's size, mostly for the ions' polarisation beyond it. The motion and its forces are only those within the cell. By the forces that set off that motion, the phonons' mean energy is 74 meV, and so the Huang–Rhys factor is 18. That makes the band 0.74 eV wide at half its height in the cold, and 0.78 eV at 300 K. The two states' parabolas cross 3.7 eV up, which is the classical barrier to capture without light. Any error in DD-RSH-CAM's gap passes into these energies. This capture is at the level (−2/−3), 5.77 eV above the valence-band top and 1.49 eV below the conduction-band bottom. That isn't among the levels above, since the state at a charge of −2 misses being stable by 0.09 eV where it comes nearest. In that state, with one unpaired electron and 47% of the atoms' spin on one As, it has 2 N at 1.89 Å, where Si had 4 N at 1.74 Å (of which 2 N are now 2.39 to 3.47 Å away), and lies 1.6 Å off the site.", "At a charge of −5 the correction for the cell's size is 6.0 eV. It takes the charge as a point, and hasn't been tested here at so high a charge, so what rests on that state is less sure than usual."]}, "run_times": ["HSE06 single point, with a search for lower states, in our DFT code, 2 runs (84 atoms): 182 to 250 s each on 8 vCPUs (AMD EPYC).", "HSE06 relaxation, with a search for lower states, in our DFT code, 8 runs (84 atoms): 106 to 806 s each on 8 vCPUs (AMD EPYC, Intel Xeon).", "HSE06 band edges of the host in our DFT code (28 atoms): 16 s on 16 vCPUs (AMD EPYC).", "HSE06 relaxation of the host's own cell in our DFT code (28 atoms): 45 s on 8 vCPUs (AMD EPYC).", "HSE06 band edges of the host in our DFT code (28 atoms): 135 s on 8 vCPUs (Intel Xeon).", "DD-RSH-CAM single point, with a search for lower states, in our DFT code, 2 runs (84 atoms): 237 to 408 s each on 8 vCPUs (AMD EPYC).", "DD-RSH-CAM relaxation, with a search for lower states, in our DFT code, 8 runs (84 atoms): 117 to 1,294 s each on 8 vCPUs (AMD EPYC, Intel Xeon).", "DD-RSH-CAM band edges of the host in our DFT code (28 atoms): 34 s on 16 vCPUs (AMD EPYC).", "DD-RSH-CAM relaxation of the host's own cell in our DFT code (28 atoms): 90 s on 8 vCPUs (AMD EPYC).", "DD-RSH-CAM band edges of the host in our DFT code (28 atoms): 92 s on 8 vCPUs (AMD EPYC).", "HSE06 single point of a reference in our DFT code, 2 runs (2 atoms): 13 to 65 s each on 8 vCPUs (AMD EPYC).", "r²SCAN single point, with a search for lower states, in our DFT code, 5 runs (84 atoms): 33 to 102 s each on 8 vCPUs (AMD EPYC, Intel Xeon).", "r²SCAN single point of a reference in our DFT code, 2 runs (2 atoms): 3 to 7 s each on 8 vCPUs (AMD EPYC).", "G₀W₀ of the host in our DFT code (28 atoms): 11 s on 16 vCPUs (AMD EPYC).", "G₀W₀ of a doped supercell in our DFT code, 4 runs (84 atoms): 85 to 276 s each on 16 vCPUs (Intel Xeon)."]}